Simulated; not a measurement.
{"formula": "LiScNiGe", "space_group": "F-43m", "property": "refractive index and optical absorption", "method": {"name": "r²SCAN by independent particles, moved to HSE06's gap, without excitons, local fields, phonons or spin–orbit coupling", "program": "dft", "known_error": "In our tests on 54 crystals with direct gaps over 1.2 eV, it missed the refractive index measured below the gap by 3% on average, while Abbe numbers were about a quarter too high, and absorption near the edge was often only half the measured."}, "notes": ["The onsets share the error of HSE06's gap. In our tests on eight compounds of Cr, Fe, Co or Ni without moments, HSE06's gap was always wider than the measured one, by 0.5 to 2.3 eV, about as much as it lay above plain r²SCAN's.", "Coordinates of k are in the reciprocal axes of the conventional cell.", "The remaining notes are on the crystal's structure and ground state.", "In an intermetallic compound, boride, carbide or silicide of a transition metal, the gap in r²SCAN can be too wide as well as too narrow."], "caution": "Some of these results are doubtful; see the notes after them.", "structure": {"cell": {"a": 6.014}, "sites": [["Li", "4a", 0, 0, 0], ["Sc", "4c", 0.25, 0.25, 0.25], ["Ni", "4b", 0.5, 0.5, 0.5], ["Ge", "4d", 0.75, 0.75, 0.75]], "relaxed_in": "r²SCAN", "starting_structure": "a calculated one from the Open Quantum Materials Database"}, "values": {"refractive_index_at_long_wavelengths": 4.31, "electronic_permittivity": 18.6, "refractive_index_at_589_nm": 4.69, "abbe_number": null, "onset_of_direct_absorption_at_1_per_μm_eV": 1.29, "onset_above_band_gap_eV": 0.43, "onset_of_direct_absorption_at_10_per_μm_eV": 1.33, "direct_absorption_at_589_nm_per_μm": 35, "efficiency_of_an_ideal_solar_cell_0.5_μm_thick_by_direct_absorption_percent": 18.8}, "ground_state": {"method": "r²SCAN", "program": "dft", "energy_above_hull_meV_per_atom": 5, "magnetic_order": "none"}, "notes_on_the_results": {"notes": ["Every transition is moved up by 0.15 eV, which makes the least direct gap 1.29 eV, as in HSE06. The band gap in HSE06 is 0.86 eV, and without phonons nothing is absorbed between the two.", "The transition across r²SCAN's least direct gap, at a point near k = (0.25, 0.25, 0), is allowed: its Kane energy 2|p|²/m is 1.88 eV, as a mean over polarisations.", "Up to 8 eV, the mean ε₂, smoothed by 0.1 eV, has 5 peaks, of which the lowest in energy and the most prominent are 23 at 2.5 eV, 18 at 3.7 eV, 20 at 4.7 eV and 14 at 5.6 eV.", "Light of 589 nm lies above the direct gap, so the index there is the real part of a complex one, which we haven't tested and which can change fast with the wavelength. The index doesn't rise from 656 nm to 486, where it is 4.80 and 4.04, so it has no Abbe number.", "Sunlight (AM1.5G) offers 52.1 mA/cm² above the band gap of 0.86 eV, of which a film 500 nm thick on a mirror, with no reflection at its front, absorbs 36.0 by direct transitions. With only the radiative loss of a perfect absorber with that gap, a film's efficiency would be 18.8%. With so indirect a gap a real film also absorbs with a phonon's help, as silicon does, and could be far more efficient."]}, "run_times": {"this_property": ["HSE06 single point with band energies (4 atoms, 7×7×7 k-mesh, bands at 4 k-points): 12 s on 16 vCPUs (AMD EPYC).", "r²SCAN single point with independent-particle optics (4 atoms, 8×8×8 k-mesh, 46 bands, k·p interpolation between the k-points): 8 s on 4 vCPUs (AMD EPYC).", "r²SCAN single point with independent-particle optics (4 atoms, 8×8×8 k-mesh, 1 k-point for the optics, 16 empty bands): 4 s on 4 vCPUs (AMD EPYC).", "Together these used 4.0 vCPU-minutes."]}}